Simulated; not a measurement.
{"formula": "K2TlZn2F7", "space_group": "I4/mmm", "property": "refractive index and optical absorption", "method": {"name": "r²SCAN by independent particles, moved to HSE06's gap, without excitons, local fields, phonons or spin–orbit coupling", "program": "dft", "known_error": "In our tests on 54 crystals with direct gaps over 1.2 eV, it missed the refractive index measured below the gap by 3% on average, while Abbe numbers were about a quarter too high, and absorption near the edge was often only half the measured."}, "notes": ["If p, d or f levels of Tl form a band edge, spin–orbit coupling mixes them, which can shrink the spread between polarisations.", "The onsets rest on HSE06's gap, which is too narrow in such halides, and leave out excitons, which lower a real edge and so take back part of that error. In our tests on five, that gap lay from 1.5 eV under the measured edge of absorption to 0.3 above it.", "In our tests on five halides of Tl or Pb, HSE06's gap with the coupling was 0.4 to 1.0 eV narrower than the measured one.", "Coordinates of k are in the reciprocal axes of the conventional cell.", "The remaining notes are on the crystal's structure and ground state.", "Without spin–orbit coupling, the gap in r²SCAN of a halide of Tl or Pb is typically about 10% too narrow."], "caution": "Some of these results are doubtful; see the notes after them.", "values": {"refractive_index_at_long_wavelengths": 1.61, "electronic_permittivity": 2.58, "refractive_index_at_589_nm": 1.62, "refractive_index_at_589_nm_by_polarisation": {"across c": 1.63, "along c": 1.62}, "birefringence_at_long_wavelengths": 0.005, "birefringence_at_589_nm": 0.007, "abbe_number": 46, "onset_of_direct_absorption_at_1_per_μm_eV": 5.76, "onset_above_band_gap_eV": 0.24, "onset_of_direct_absorption_at_10_per_μm_eV": 5.78, "direct_absorption_at_589_nm_per_μm": 0, "efficiency_of_an_ideal_solar_cell_0.5_μm_thick_by_direct_absorption_percent": 0.0}, "structure": {"cell": {"a": 4.084, "c": 21.274}, "sites": [["K", "4e", 0, 0, 0.1854], ["Tl", "2a", 0, 0, 0], ["Zn", "4e", 0, 0, 0.4022], ["F", "2b", 0, 0, 0.5], ["F", "4e", 0, 0, 0.3081], ["F", "8g", 0, 0.5, 0.0984]], "relaxed_in": "r²SCAN", "starting_structure": "a calculated one from the Alexandria database"}, "ground_state": {"method": "r²SCAN", "program": "dft", "energy_above_hull_meV_per_atom": 22, "magnetic_order": "none"}, "notes_on_the_results": {"notes": ["Every transition is moved up by 0.71 eV, which makes the least direct gap 5.76 eV, as in HSE06. The band gap in HSE06 is 5.52 eV, and without phonons nothing is absorbed between the two.", "The transition across r²SCAN's least direct gap, at the zone-boundary point k = (0.5, 0, 0.5), is allowed: its Kane energy 2|p|²/m is 3.28 eV, as a mean over polarisations (4.9 across c and 0.00 along c).", "Some polarisation reaches 1 per μm at 5.76 eV, and at 6.37 eV all of them do, a spread of 0.61 eV. By axis, it is first reached at 5.76 eV across c and 6.37 eV along c.", "Up to 13 eV, the mean ε₂, smoothed by 0.1 eV, has peaks of 1.9 at 7.0 eV, 2.5 at 8.2 eV and 1.7 at 9.8 eV.", "Spin–orbit coupling, which is left out, narrows the least direct gap by 0.25 eV, and may move the onsets by as much."]}, "run_times": {"this_property": ["HSE06 single point with band energies (12 atoms, 49 k-points, bands at 3 k-points): 10 s on 16 vCPUs (Intel Xeon).", "r²SCAN single point with independent-particle optics (12 atoms, 100 k-points, 50-point k-mesh for the optics, 90 bands, k·p interpolation between the k-points): 55 s on 4 vCPUs (Intel Xeon).", "r²SCAN single point with independent-particle optics (12 atoms, 100 k-points, 1 k-point for the optics, 24 empty bands): 21 s on 4 vCPUs (Intel Xeon).", "Together these used 7.7 vCPU-minutes."]}}